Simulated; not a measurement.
{"material": "amorphous TiO₂", "defect": "In in place of Ti", "method": "These results are calculated by density functional theory, in the hybrid HSE06 unless a key names another functional. The film is modelled by 6 periodic cells, with no surface, which were chosen from 8 for a low energy and a wide gap. First the learned potential PET-MAD-S 1.6 quenched them from the melt at about 50 K/ps, with springs to keep hot anions from pairing. r²SCAN then aged each by keeping whichever of over 100 local disturbances lowered it, and r²SCAN+rVV10 relaxed it to zero stress. Plain r²SCAN then relaxed its atoms once more. Each site is a random Ti atom of a cell. The film only relaxes about the defect, and isn't melted or annealed with it, so an impurity that was there during growth may be bonded otherwise. Our plane-wave PAW DFT code relaxed each charge at fixed volume and spin, first in r²SCAN (500 eV) from distorted starts and from the neighbouring charges' structures, and then in HSE06 (450 eV) from the best of those, at Γ. Spin–orbit coupling and zero-point motion are left out. Charged cells have Kumagai and Oba's correction, and vertical levels that of Gake et al., both in our own code, with the film's dielectric constants from perturbation theory in r²SCAN, at Γ in one to three of its cells.", "known_error": "In our tests, mostly on vacancies, H and main-group guests in oxides and nitrides, a site's thermodynamic level in HSE06 moved by 0.05 eV in VASP at the same structures (root mean square), by 0.2 in a cell four times as large, and by 0.2 with 60% more starts, which moved a mean of six sites by 0.1. Most hardly moved, and a few by 1 eV or more. Those starts moved HSE06's vertical levels by 0.4 eV, and formation energies in both HSE06 and r²SCAN by 0.2, apart from two sites in Si₃N₄. Where we compared them, HSE06's gaps of such cells lay from about 1.5 eV under measured ones (SiO₂ and AlN) to about 1 over (Nb₂O₅), so whether a level near an edge is in a real film's gap isn't settled.", "check_against_measurements": "In HSE06, eleven vertical levels in amorphous oxides were 0.9 eV from measured absorption, photoemission and detrapping energies (root mean square), which misses our bar of 0.6, though an absorption also has the attraction that these leave out. The error in a change was 1.2 eV, against 2.1 for predicting none. HSE06's thermodynamic levels in two silicate glasses failed against redox potentials in melts: under 80% of pairs were in order, and changes were worse than predicting none. A melt compensates each charge and these cells don't, and the errors follow the defect's charge, by about 1 eV for each unit.", "definitions": "A level is the Fermi level at which two relaxed charges are equal in energy, whatever barrier lies between them. A vertical level keeps the atoms of its first charge, and has no attraction between electron and hole. Each method's edges are its own highest filled and lowest empty levels of the same cell with nothing added. They can be tail states, and they and the film's own traps can lie on the miscoordinated atoms that a fast quench leaves. U is the level at which a charge gains an electron less that at which it loses one. It is given only at sites where every carrier is on or beside the defect, and the spin on the In changes in both steps with no bond between anions made or broken, so its mean needn't be the difference of the mean levels. A carrier counts as spread if under about half of it lies in a sphere of 15 atoms' volume. So small a cell can't hold a shallow, hydrogen-like state. A state with no unpaired electron is spin-restricted. Each method has its own state of each charge, which is the lowest that it found, except that one with a spread carrier has to be 0.7 eV lower to count, and one with a carrier trapped elsewhere 0.5 eV. Charges that weren't tried can be lower, as the film itself can trap further carriers. A bond is any contact within 0.45 Å of the covalent radii's sum that no third atom bridges at over 80°. Formation energies have the Fermi level at the method's own valence edge, and exchange atoms with tetragonal In and ω-Ti. They leave out what the glass itself gained, where undoing the defect shows a gain. If the In held all the change, its formal valence would be the charge plus 4. An atom's spin or share is that in its Voronoi cell.", "charges_tried": ["0", "−1", "−2", "−3"], "site": "3 of 6", "place_angstrom": [9.91, 3.35, 2.09], "bonds_of_the_Ti_that_was_there_in_r2scan": "O at 1.81, O at 1.83, O at 1.88, O at 1.97, O at 1.98 Å", "the_host_cells_atoms_by_number_of_bonds_in_r2scan": {"O": {"2": 15, "3": 51, "4": 6}, "Ti": {"5": 11, "6": 23, "7": 2}}, "structure_before_relaxing_made_from_the_r2scan_host": {"lattice_angstrom": [[10.487, 0.106, 0.014], [0.114, 10.981, 0.241], [0.017, 0.239, 10.713]], "positions_angstrom": {"O1": [6.76, 10.45, 10.22], "O2": [5.53, 4.83, 2.28], "O3": [4.77, 5.55, 10.15], "O4": [4.25, 8.07, 8.54], "O5": [6.57, 1.28, 1.33], "O6": [2.35, 3.66, 6.35], "O7": [2.44, 10.53, 4.53], "O8": [7.01, 5.62, 9.1], "O9": [0.89, 9.74, 0.11], "O10": [2.96, 9.18, 2.09], "O11": [5.14, 6.14, 7.32], "O12": [2.54, 11.28, 7.85], "O13": [1.26, 11.02, 2.43], "O14": [10.51, 5.24, 1.99], "O15": [5.25, 8.4, 5.93], "O16": [8.03, 5.24, 6.68], "O17": [10.33, 3.77, 10.89], "O18": [1.51, 1.32, -0.18], "O19": [10.34, 4.93, 7.31], "O20": [3.52, 6.74, 1.22], "O21": [10.3, 7.32, 6.8], "O22": [0.78, 2.41, 7.95], "O23": [7.03, 9.34, 4.1], "O24": [3.74, 6.77, 4.85], "O25": [6.07, 3.58, 7.82], "O26": [4.7, 3.18, 0.64], "O27": [0.74, 2.7, 3.22], "O28": [9.84, 6.08, 9.46], "O29": [2.83, 9.12, 6.83], "O30": [0.33, 7.08, 0.6], "O31": [8.21, 10.33, 1.95], "O32": [8.21, 3.77, 2.57], "O33": [4.35, 1.87, 6.59], "O34": [9.52, 1.55, 1.7], "O35": [2.28, 6.34, 6.64], "O36": [9.49, 0.78, 10.05], "O37": [1.32, 7.17, 3.48], "O38": [3.7, 0.89, 0.93], "O39": [1.83, 5.41, 9.43], "O40": [3.73, 10.24, 10.18], "O41": [3.15, 4.97, 3.31], "O42": [10.23, 10.97, 6.58], "O43": [1.46, 1.49, 5.5], "O44": [0.58, 9.13, 5.17], "O45": [6.75, 1.93, 5.93], "O46": [3.51, 2.12, 3.72], "O47": [2.32, 4.02, 0.86], "O48": [6.95, 8.31, 8.52], "O49": [8.75, 9.08, 10.48], "O50": [0.47, 4.95, 4.96], "O51": [6.54, 6.06, 4.81], "O52": [5.69, 9.83, 1.75], "O53": [7.14, 3.56, 0.11], "O54": [5.52, 7.39, 3.0], "O55": [8.14, 7.61, 2.1], "O56": [1.34, 7.93, 8.83], "O57": [5.59, 1.83, 9.49], "O58": [9.43, 2.62, 5.8], "O59": [5.1, 4.12, 5.14], "O60": [5.49, 11.17, 4.68], "O61": [5.88, 7.73, 0.26], "O62": [5.42, 10.62, 7.65], "O63": [3.34, 3.02, 9.01], "O64": [6.24, 2.22, 3.41], "O65": [7.73, 0.83, 7.91], "O66": [9.6, 9.26, 8.29], "O67": [8.37, 7.79, 5.57], "O68": [8.86, 3.25, 8.81], "O69": [8.22, 0.63, 4.18], "O70": [10.38, 9.05, 2.5], "O71": [9.11, 6.4, 3.88], "O72": [7.87, 10.01, 6.6], "Ti73": [10.1, 7.09, 2.41], "Ti74": [6.88, 0.27, 3.06], "Ti75": [0.61, 5.41, 10.81], "Ti76": [2.98, 2.71, 10.76], "Ti77": [8.49, 1.1, 5.98], "Ti78": [5.48, 0.38, 0.22], "Ti79": [4.95, 5.67, 3.89], "Ti80": [7.42, 7.51, 3.91], "Ti81": [9.43, 6.11, 5.74], "Ti82": [3.8, 7.49, 6.71], "Ti83": [4.58, 8.16, 1.65], "Ti84": [1.9, 1.37, 3.67], "Ti85": [1.07, 6.27, 8.04], "Ti86": [3.83, 9.94, 8.34], "Ti87": [7.85, 9.9, 8.75], "Ti88": [0.51, 3.39, 6.18], "Ti89": [2.47, 10.56, 0.81], "Ti90": [1.44, 9.22, 3.44], "Ti91": [6.04, 1.59, 7.64], "Ti92": [1.59, 10.61, 6.23], "Ti93": [5.01, 2.14, 4.78], "Ti94": [0.11, 8.61, 9.93], "Ti95": [6.15, 4.94, 6.49], "Ti96": [5.8, 7.1, 9.22], "Ti97": [2.7, 2.28, 7.46], "Ti98": [3.92, 4.97, 1.14], "Ti99": [9.79, -0.08, 1.13], "Ti100": [6.17, 9.84, 5.77], "Ti101": [9.58, 9.05, 6.4], "Ti102": [5.78, 3.96, 9.72], "Ti103": [6.61, 3.27, 1.87], "Ti104": [2.11, 5.84, 4.5], "Ti105": [8.69, 4.97, 8.52], "Ti106": [7.34, 8.94, 0.95], "Ti107": [10.29, 2.3, 9.58], "In108": [9.91, 3.35, 2.09]}}, "gap_in_hse06_ev": 4.27, "gap_in_r2scan_ev": 3.01, "levels": [{"charges": "0/−1", "above_valence_edge_in_hse06_ev": 1.15, "below_conduction_edge_in_hse06_ev": 3.11, "above_valence_edge_in_r2scan_ev": 0.45, "notes_on_hse06": ["Here the spin changes on the atoms beside the In, and hardly on the In itself."]}, {"charges": "−1/−2", "above_valence_edge_in_hse06_ev": 3.72, "below_conduction_edge_in_hse06_ev": 0.55, "above_valence_edge_in_r2scan_ev": 2.97, "notes_on_hse06": ["Here a carrier lies mainly on the film's atoms beyond the defect's first neighbours at charge −2, in a trap that the film has anyway or that the defect made."]}, {"charges": "−2/−3", "above_valence_edge_in_hse06_ev": 3.68, "below_conduction_edge_in_hse06_ev": 0.59, "above_valence_edge_in_r2scan_ev": 2.86, "notes_on_hse06": ["Here a carrier lies mainly on the film's atoms beyond the defect's first neighbours at charge −2 and −3, in a trap that the film has anyway or that the defect made."]}, {"charges": "−1/−3", "above_valence_edge_in_hse06_ev": 3.7, "below_conduction_edge_in_hse06_ev": 0.57, "above_valence_edge_in_r2scan_ev": 2.92, "notes_on_hse06": ["Here a carrier lies mainly on the film's atoms beyond the defect's first neighbours at charge −3, in a trap that the film has anyway or that the defect made."]}], "vertical_levels": [{"from_charge": "0", "to_charge": "−1", "above_valence_edge_in_hse06_ev": 2.9, "below_conduction_edge_in_hse06_ev": 1.37}], "states_in_hse06": [{"charge": "0", "unpaired_electrons": 1, "carriers": "on or beside the defect", "lowest_of_the_charges_tried_at_fermi_levels": "below 1.15 eV", "formation_energy_in_r2scan_ev": 6.63, "bonds_of_the_added_In": "O at 2.04, O at 2.07, O at 2.07, O at 2.12, O at 2.18 Å", "atoms_with_most_spin": [{"atom": "O32", "spin": 0.88, "from_the_added_atom_angstrom": 2.1, "bonds": "Ti at 1.97, In at 2.12 Å"}, {"atom": "O64", "spin": 0.12, "from_the_added_atom_angstrom": 3.8, "bonds": "Ti at 1.88, Ti at 1.93, Ti at 2.12 Å"}], "other_minima": [{"uncorrected_energy_over_this_in_hse06_ev": 0.14, "unpaired_electrons": 1}], "unpaired_electrons_tried_in_either_method": [1], "starts": {"HSE06": 3, "r²SCAN": 11}, "largest_force_ev_per_angstrom": 0.018, "relaxed_positions_of_atoms_that_moved_over_0.15_angstrom": {"O2": [5.29, 4.8, 2.28], "O5": [6.39, 1.24, 1.4], "O6": [2.2, 3.66, 6.41], "O22": [0.79, 2.23, 8.14], "O27": [0.79, 2.74, 3.74], "O32": [7.87, 3.96, 2.69], "O34": [9.38, 1.45, 2.09], "O36": [9.48, 0.86, 10.29], "O41": [3.06, 4.98, 3.56], "O43": [1.58, 1.42, 5.61], "O50": [0.44, 5.05, 4.85], "O53": [7.17, 3.59, 0.26], "O63": [3.29, 2.86, 9.01], "O64": [6.42, 2.32, 3.48], "O69": [8.25, 0.56, 4.32], "Ti88": [0.58, 3.32, 5.66], "Ti97": [2.52, 2.21, 7.47], "Ti98": [3.93, 5.02, 0.94], "Ti99": [9.74, -0.02, 1.3], "Ti103": [6.29, 3.17, 1.82], "Ti104": [2.09, 6.0, 4.58], "In108": [9.88, 3.42, 2.33]}}, {"charge": "−1", "unpaired_electrons": 0, "lowest_of_the_charges_tried_at_fermi_levels": "above 1.15 eV and below 3.70 eV", "formation_energy_in_r2scan_ev": 7.08, "correction_included_in_hse06_ev": -0.02, "bonds_of_the_added_In": "O at 2.02, O at 2.06, O at 2.07, O at 2.08, O at 2.20 Å", "unpaired_electrons_tried_in_either_method": [0], "starts": {"HSE06": 1, "r²SCAN": 9}, "largest_force_ev_per_angstrom": 0.016, "relaxed_positions_of_atoms_that_moved_over_0.15_angstrom": {"O2": [5.38, 4.83, 2.27], "O6": [2.21, 3.65, 6.39], "O14": [10.62, 5.38, 1.99], "O18": [1.52, 1.31, -0.03], "O22": [0.78, 2.23, 8.13], "O27": [0.75, 2.75, 3.79], "O32": [7.97, 3.95, 2.65], "O34": [9.53, 1.47, 2.02], "O36": [9.48, 0.86, 10.24], "O41": [3.09, 4.97, 3.5], "O43": [1.54, 1.41, 5.64], "O50": [0.44, 5.05, 4.85], "O63": [3.27, 2.88, 9.0], "Ti88": [0.55, 3.33, 5.71], "Ti97": [2.53, 2.2, 7.46], "Ti98": [3.96, 5.0, 0.96], "In108": [9.91, 3.46, 2.34]}}, {"charge": "−2", "unpaired_electrons": 1, "carriers": "some trapped elsewhere in the film", "formation_energy_in_r2scan_ev": 10.05, "correction_included_in_hse06_ev": -0.01, "bonds_of_the_added_In": "O at 2.02, O at 2.06, O at 2.07, O at 2.07, O at 2.19 Å", "atoms_with_most_spin": [{"atom": "Ti92", "spin": 0.67, "from_the_added_atom_angstrom": 5.8, "bonds": "O at 1.96, O at 1.98, O at 2.01, O at 2.02, O at 2.02, O at 2.08 Å"}, {"atom": "Ti101", "spin": 0.16, "from_the_added_atom_angstrom": 6.6, "bonds": "O at 1.90, O at 1.93, O at 1.95, O at 1.97, O at 1.97, O at 1.98 Å"}], "unpaired_electrons_tried_in_either_method": [1], "starts": {"HSE06": 2, "r²SCAN": 12}, "largest_force_ev_per_angstrom": 0.025, "relaxed_positions_of_atoms_that_moved_over_0.15_angstrom": {"O2": [5.38, 4.83, 2.27], "O6": [2.17, 3.63, 6.44], "O12": [2.56, 11.16, 7.94], "O14": [10.61, 5.38, 1.99], "O18": [1.5, 1.31, 0.0], "O22": [0.76, 2.18, 8.16], "O27": [0.73, 2.74, 3.78], "O32": [7.96, 3.93, 2.67], "O34": [9.53, 1.47, 2.01], "O36": [9.47, 0.83, 10.24], "O41": [3.08, 4.98, 3.49], "O42": [10.11, 10.99, 6.49], "O43": [1.5, 1.42, 5.66], "O63": [3.24, 2.86, 9.01], "Ti84": [1.91, 1.26, 3.8], "Ti88": [0.55, 3.28, 5.67], "Ti92": [1.55, 10.43, 6.35], "Ti97": [2.5, 2.17, 7.46], "Ti98": [3.96, 5.0, 0.97], "In108": [9.9, 3.46, 2.33]}}, {"charge": "−3", "unpaired_electrons": 2, "carriers": "some trapped elsewhere in the film", "lowest_of_the_charges_tried_at_fermi_levels": "above 3.70 eV", "formation_energy_in_r2scan_ev": 12.91, "correction_included_in_hse06_ev": -0.07, "bonds_of_the_added_In": "O at 2.00, O at 2.06, O at 2.07, O at 2.15, O at 2.16 Å", "atoms_with_most_spin": [{"atom": "Ti79", "spin": 0.71, "from_the_added_atom_angstrom": 5.8, "bonds": "O at 1.94, O at 1.94, O at 2.02, O at 2.03, O at 2.08, O at 2.09 Å"}, {"atom": "Ti92", "spin": 0.63, "from_the_added_atom_angstrom": 5.8, "bonds": "O at 1.96, O at 1.98, O at 2.01, O at 2.01, O at 2.01, O at 2.06 Å"}, {"atom": "Ti101", "spin": 0.2, "from_the_added_atom_angstrom": 6.6, "bonds": "O at 1.92, O at 1.92, O at 1.96, O at 1.96, O at 1.97, O at 1.99 Å"}], "other_minima": [{"uncorrected_energy_over_this_in_hse06_ev": 0.07, "unpaired_electrons": 2}, {"uncorrected_energy_over_this_in_hse06_ev": 0.41, "unpaired_electrons": 0}], "unpaired_electrons_tried_in_either_method": [0, 2], "starts": {"HSE06": 3, "r²SCAN": 21}, "largest_force_ev_per_angstrom": 0.016, "relaxed_positions_of_atoms_that_moved_over_0.15_angstrom": {"O6": [2.23, 3.58, 6.41], "O12": [2.53, 11.13, 7.91], "O14": [10.94, 5.44, 2.19], "O15": [5.13, 8.35, 5.78], "O22": [0.76, 2.21, 8.14], "O24": [3.32, 6.55, 4.85], "O27": [0.81, 2.8, 3.81], "O29": [2.81, 8.96, 6.88], "O30": [0.06, 7.09, 0.56], "O32": [8.06, 3.99, 2.7], "O34": [9.52, 1.52, 2.03], "O35": [2.47, 6.18, 7.15], "O36": [9.45, 0.9, 10.25], "O37": [1.35, 7.41, 3.25], "O39": [1.84, 5.54, 9.61], "O40": [3.62, 10.09, 10.17], "O41": [3.17, 4.9, 3.01], "O43": [1.49, 1.4, 5.65], "O50": [0.54, 5.08, 4.88], "O54": [5.38, 7.45, 2.97], "O56": [1.21, 7.94, 8.91], "O63": [3.25, 2.89, 8.97], "O70": [10.32, 9.19, 2.51], "O71": [9.19, 6.53, 3.86], "Ti73": [10.06, 7.32, 2.36], "Ti82": [3.76, 7.35, 6.72], "Ti84": [1.93, 1.28, 3.81], "Ti88": [0.58, 3.3, 5.74], "Ti92": [1.54, 10.41, 6.32], "Ti97": [2.51, 2.13, 7.46], "Ti99": [9.75, 0.02, 1.28], "Ti104": [1.9, 5.79, 3.84], "In108": [9.98, 3.51, 2.36]}}]}